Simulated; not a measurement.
{"formula": "Sc2SeS2", "space_group": "Immm", "property": "point defect", "of": {"defect": "interstitial Se"}, "method": {"name": "DD-RSH-CAM supercell at one k-point, with the atoms held where r²SCAN left them after a search in PBEsol, and corrected for its size", "program": "VASP 6.6.1, with our DFT code for the band gap and the permittivities, and pydefect 0.10.1 for the correction", "known_error": "This sort of defect wasn't checked systematically, but donors' levels deeper than 0.1 eV were 0.4 eV from measured ones on average, and anion vacancies' 0.2 eV."}, "notes": ["Charges from +4 to −2 were calculated, in a supercell of 50 atoms whose images lie 10.9 Å apart. There, at one mean-value k-point, away from Γ, VASP relaxed 35 defect structures with PBEsol, and then, with r²SCAN, the best at each charge that the defect held. A relaxation stops, often at its first step in the second functional, once it is predicted to gain under 4 meV more in the first or 8 meV in the second, and that gain is counted. One that runs out of steps may have up to 50 meV left. The size correction (after Kumagai and Oba) uses a static permittivity of 15 to 22 by axis.", "Each charge's spin was chosen at a k-point that splits degenerate levels, and in PBEsol unless another came close there, so a higher one may be the true one. Only its likeliest places were calculated, so a lower one may have been missed. Only the nearest neighbours are listed, so longer bonds may be left out.", "The remaining notes are on the crystal's structure and ground state.", "The gap in r²SCAN is typically 20 to 30% too narrow, by our tests."], "caution": "Some of these results are doubtful; see the notes after them.", "structure": {"cell": {"a": 3.765, "b": 5.112, "c": 11.86}, "sites": [["Sc", "4i", 0, 0, 0.1631], ["Se", "2b", 0, 0.5, 0.5], ["S", "4j", 0.5, 0, 0.3098]], "relaxed_in": "r²SCAN", "starting_structure": "a calculated one, made by putting other elements into a structure from the Materials Project or the Crystallography Open Database and relaxing it with the learned potential PET-OMat"}, "values": {"host_band_gap_eV": 2.45, "stable_charges": [4, 3, 2, 0, -1, -2], "further_charges_may_be_stable": true, "transition_levels": [{"charges": "+4/+3", "above_valence_band_eV": 0.24, "below_conduction_band_eV": 2.21}, {"charges": "+3/+2", "above_valence_band_eV": 0.41, "below_conduction_band_eV": 2.05}, {"charges": "+2/0", "above_valence_band_eV": 0.43, "below_conduction_band_eV": 2.02}, {"charges": "0/-1", "above_valence_band_eV": 2.25, "below_conduction_band_eV": 0.2}, {"charges": "-1/-2", "above_valence_band_eV": 2.38, "below_conduction_band_eV": 0.07}]}, "ground_state": {"method": "r²SCAN", "program": "our DFT code", "energy_above_hull_meV_per_atom": 13, "magnetic_order": "none"}, "notes_on_the_results": {"notes": ["VASP then ran DD-RSH-CAM on seven of the defect's structures and on the perfect cell, with the atoms held. Those are the states that were stable in r²SCAN or might become so, and the hybrid hasn't tested any other charge. The valence-band top is the perfect cell's highest level, moved by r²SCAN's step from its k-point to the true top, and the gap of 2.5 eV is DD-RSH-CAM's by our DFT code. DD-RSH-CAM's share of exact exchange falls from 100% at short range to 13% at long range, which is the inverse of the crystal's electronic permittivity, and is half way between at 0.4 Å.", "As the Fermi level rises through the gap, the defect's charge goes from +4 to +3, then +2, then 0, then −1, then −2. (+4/+3) lies 0.24 eV above the valence-band top and 2.21 eV below the conduction-band bottom. (+3/+2) lies 0.41 eV above the valence-band top and 2.05 eV below the conduction-band bottom. (+2/0) lies 0.43 eV above the valence-band top and 2.02 eV below the conduction-band bottom. It takes more than one electron at once (negative U), and there the charge +1 lies 0.20 eV higher. (0/−1) lies 2.25 eV above the valence-band top and 0.20 eV below the conduction-band bottom. (−1/−2) lies 2.38 eV above the valence-band top and 0.07 eV below the conduction-band bottom.", "Counting from the valence-band top, the study from r²SCAN's energies, in HSE06's gap of 2.1 eV, has (+4/+3) at 0.06 eV; (+3/0) at 0.22 eV; (0/−1) at 1.92 eV; (−1/−2) at 2.04 eV. That puts (+4/+3) 2.07 eV, (+3/0) 1.90 eV, (0/−1) 0.21 eV and (−1/−2) 0.09 eV below HSE06's conduction-band bottom.", "At a charge of −2, it has 4 Sc at 2.80 to 2.84 Å, 1 Se at 2.99 Å and 4 S at 3.19 to 3.21 Å, and one Se atom has moved 1.5 Å away from it. At a charge of −1, with one unpaired electron and 80% of the atoms' spin on two Se, it has 1 Se at 2.67 Å, 4 Sc at 2.83 to 2.86 Å and 3 S at 3.25 Å, and one Se atom has moved 1.3 Å away from it. At a charge of 0, it has 1 Se at 2.35 Å and 2 Sc at 2.86 Å, and one Se atom has moved 1.2 Å away from it. At a charge of +2, it has 1 S at 2.26 Å and 2 Se at 2.61 to 2.71 Å. At a charge of +3, with one unpaired electron and 59% of the atoms' spin on one Se, it has 1 S at 2.25 Å and 2 Se at 2.61 to 2.65 Å.", "That near the valence-band top, and at so high a charge, (+4/+3) may not lie in the gap at all, given the error of the correction for the cell's size. That near the conduction-band bottom, and at so high a charge, (−1/−2) may not lie in the gap at all, given the error of the correction for the cell's size. The search stops at a charge of +4, though the defect has more electrons to lose. So a level may be missing where the Fermi level is low. Not every starting structure settled in the search for a distortion that traps a hole at a charge of −2, so a lower state at a charge of −1 may have been missed.", "The charges +3 and −1 are stable by 0.08 eV at most, which is within this method's error, so they may not all be stable."]}, "run_times": {"this_property": ["Our DFT code, r²SCAN DFPT permittivity and Born charges with their ground state (5 atoms, 144 k-points, further k-points of its own for the field's response): 41 s on 4 vCPUs (AMD EPYC).", "Our DFT code, RPA@r²SCAN dielectric matrix at one q-point with its ground state (5 atoms, 9 k-points, 1,025 empty bands, 150 eV screening cutoff): 12 s on 16 vCPUs (AMD EPYC).", "Our DFT code, DD-RSH-CAM single point (5 atoms, 72 k-points): 23 s on 16 vCPUs (AMD EPYC).", "Our DFT code, DD-RSH-CAM's screened stand-in single point with band energies (5 atoms, 72 k-points, bands at 3 k-points): 28 s on 16 vCPUs (AMD EPYC).", "Our DFT code, r²SCAN single point (5 atoms, 72 k-points): 5 s on 4 vCPUs (AMD EPYC).", "Our DFT code, HSE06 single point with band energies (5 atoms, 72 k-points, bands at 3 k-points): 80 s on 16 vCPUs (AMD EPYC).", "Our DFT code, r²SCAN single point with band energies (5 atoms, 243 k-points, bands at 4 k-points): 9 s on 4 vCPUs (AMD EPYC).", "Our DFT code, r²SCAN DFPT Γ-point phonons, permittivity and Born charges with their ground state (5 atoms, 144 k-points, further k-points of its own for the field's response): 17 s on 16 vCPUs (AMD EPYC).", "pydefect, finite-size charge corrections, 50 runs: 1 to 4 s each on 4 vCPUs, summing to 2.2 min.", "Its runs, timed or not, include those on the perfect crystal, and the semilocal search for the defect's structures."]}}